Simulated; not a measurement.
{"formula": "TlTaS3", "space_group": "Pnma", "property": "the gap and the moments in a hybrid functional", "method": {"name": "a hybrid functional, starting from the crystal as relaxed in r²SCAN", "program": "dft", "settings": {"hybrid": "r2SCANh"}, "run_in": "r²SCANh", "as_run": ["The DFT code calculated the crystal as relaxed in r²SCAN, with no atom moved, in r²SCANh, which has 10% exact exchange at every range, with the rest of exchange and correlation from r²SCAN."], "in_general": "Bands and any moments are made self-consistent in the hybrid from the ground state's magnetic order, with atoms held and without spin–orbit coupling. The less a crystal screens, the more exact exchange it needs. In our tests against 125 nonmagnetic solids' measured gaps, HSE06 was mostly nearer where PBE0 gave under 5 eV, which averaged 0.5 too wide. PBE0 was nearer above. Beyond 6.5 eV both fell short. The DFT code gives the levels and the moments, and our own scripts find the band edges among them.", "caveats": ["Spin–orbit coupling, which is left out, may narrow this gap. In our tests on 202 insulators with thallium, pooled over methods from PBE and r²SCAN to hybrids and G₀W₀, it took 0.15 eV off the gap in the median, and up to 1.0.", "Those differ slightly, which adds to the error of any difference between the runs, and can by itself fail a check."]}, "notes": ["The DFT code calculated the crystal as relaxed in r²SCAN, with no atom moved, in r²SCANh, which has 10% exact exchange at every range, with the rest of exchange and correlation from r²SCAN."], "values": {"band_gap_by_r²SCANh_in_eV": 1.19}, "structure": {"cell": {"a": 9.34, "b": 3.519, "c": 14.456}, "sites": [["Tl", "4c", 0.0253, 0.25, 0.1726], ["Ta", "4c", 0.3389, 0.25, 0.9305], ["S", "4c", 0.2461, 0.25, 0.7875], ["S", "4c", 0.3082, 0.25, 0.5], ["S", "4c", 0.479, 0.25, 0.0982]], "relaxed_in": "r²SCAN", "starting_structure": "a measured one from the Crystallography Open Database"}, "notes_on_the_results": {"notes": ["Band gap (r²SCANh): 1.19 eV, indirect, from a point near k = (0.08, 0, 0) to a point near k = (0.25, 0, 0). At their nearest, the two edges' k-points lie 0.11 Å⁻¹ apart. The least direct gap is 1.21 eV, at a point near k = (0.17, 0, 0). Spin–orbit coupling, which is left out, may narrow this gap. In our tests on 202 insulators with thallium, pooled over methods from PBE and r²SCAN to hybrids and G₀W₀, it took 0.15 eV off the gap in the median, and up to 1.0. r²SCAN's own gap is 0.72 eV, and its least direct gap is 0.74 eV. Here k is in the reciprocal axes of the conventional cell."]}, "run_times": {"this_calculation": ["r²SCANh single point (20 atoms, 32 k-points): 17 s on 32 vCPUs (AMD EPYC).", "r²SCANh single point with band energies (20 atoms, 32 k-points, bands at 5 k-points): 32 s on 32 vCPUs (AMD EPYC).", "r²SCANh single point (20 atoms, 32 k-points): 83 s on 32 vCPUs (AMD EPYC).", "Together these used 70 vCPU-minutes."]}}